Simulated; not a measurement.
{"formula": "Ta5Nb6Mo", "space_group": "Cmmm", "property": "optical response and colour of a metal", "method": {"name": "r²SCAN", "program": "dft", "known_error": "In our tests on 21 metals, its reflectance near 633 nm missed the measured one by 4 percentage points in the median, but by 19 to 28 in copper, TiN and AuAl₂, and in an earlier test by 38 in VN."}, "notes": ["The spectrum is that of independent particles, without local fields or spin–orbit coupling. The free electrons' damping isn't calculated, but taken as 0.1 eV. The transitions between bands are smeared by 0.1 eV, and their lifetimes, which would smooth peaks and dips, are left out.", "A reflectance is a flat surface's at normal incidence, and the colour is that of its mirror reflection in daylight. They and ε are means over polarisations. The film is free-standing and has that mean ε, and the sunlight is AM1.5G. The sphere is far smaller than the wavelength, and a value for a range is a mean over photon energy.", "The lowest plasmon is taken as the first energy at which ε₁ rises through zero with an ε₂ under 2, or under 5 if that zero is sharp. The strongest peak of energy loss can lie far higher. Over 8 eV ε₁ often grazes zero, so the plasmon can be many eV wide, and another zero could have counted. Its energy hasn't been tested against measurement."], "structure": {"cell": {"a": 4.653, "b": 13.927, "c": 6.597}, "sites": [["Ta", "2a", 0, 0, 0], ["Ta", "4i", 0, 0.3328, 0], ["Ta", "4j", 0, 0.3302, 0.5], ["Nb", "4l", 0, 0.5, 0.2562], ["Nb", "8n", 0, 0.1631, 0.2525], ["Mo", "2d", 0, 0, 0.5]], "relaxed_in": "r²SCAN", "starting_structure": "a calculated one from the Alexandria database"}, "values": {"unscreened_plasma_energy_of_free_electrons_eV": 6.84, "least_unscreened_plasma_energy_over_polarisations_eV": 6.31, "polarisation_of_plasmon_and_onset": "along c", "lowest_plasmon_eV": 11.51, "interband_onset_eV": null, "reflectance_percent": {"450 nm": 53, "550 nm": 51, "633 nm": 52, "650 nm": 53}, "permittivity_at_633_nm": {"ε1": -1.3, "ε2": 16}, "interband_ε2": {"0.5 eV": 72, "0.75 eV": 24, "1 eV": 13, "1.25 eV": 11, "1.5 eV": 12, "2 eV": 16, "3 eV": 19, "5 eV": 22}, "plasmonic_quality_−ε1/ε2_at_633_nm": 0.08, "colour_CIELAB": {"L*": 77, "a*": 1, "b*": -2, "C*": 2}, "sunlight_absorbed_by_an_opaque_piece_percent": 32, "daylight_through_a_10_nm_film_percent": 25, "width_of_hyperbolic_range_eV": 0.0, "absorption_of_a_small_sphere_in_water_um2_per_um3": {"400 to 700 nm": 14, "700 to 1350 nm": 4.9}, "mean_interband_ε2_from_800_to_2500_nm": 20}, "ground_state": {"method": "r²SCAN", "program": "dft", "energy_above_hull_meV_per_atom": 29, "magnetic_order": "none"}, "notes_on_the_results": {"notes": ["The free electrons' plasma energy is 6.84 eV (6.3 along a, 6.3 along b and 7.8 along c). The plasmon is given for light polarised along c, where the crystal conducts best. That polarisation's ε₁ first rises through zero at 2.04 eV, but with an ε₂ of 17 that is too damped to count as a plasmon. The lowest zero that is sharp, or has little loss, is the plasmon at 11.51 eV.", "Up to 8 eV, the mean ε₂ of the transitions between bands has local peaks of 20 at 2.8 eV and 22 at 5.0 eV. For light polarised along c, the ε₂ of the transitions between bands is already over 1 at 0.3 eV, the lowest energy that is looked at, so no onset is given. A clear window, in which it stays under 1 just above the plasmon, is looked for only where the plasmon lies under 5 eV.", "Between 0.5 and 5 eV, a small sphere of it in water absorbs with its most prominent peak at 4.07 eV, where its cross-section for each volume is 28 μm² per μm³ and ε is 0.93 + 14i for the polarisation that absorbs most. The sphere's plasmon needs ε₁ near −3.5 and a small ε₂.", "From 3.71 eV to 3.87 eV, ε₁ is negative for one polarisation and positive for another, and that is the widest of several such stretches. But to count as hyperbolic it has to be larger in size than ε₂ in both, and no such range is 0.05 eV wide. Within that stretch it comes nearest at 3.80 eV, where ε is 0.11 + 14i along a, −0.22 + 14i along b and 0.20 + 15i along c."]}, "run_times": {"this_property": ["r²SCAN single point with independent-particle optics (12 atoms, 320 k-points, 80-point k-mesh for the optics, 207 bands, k·p interpolation between the k-points): 3.6 min on 4 vCPUs (AMD EPYC)."]}}